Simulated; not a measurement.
{"fragment": "CH3C(CH3)NCCH3", "formula": "C5H9N", "face": "CoSi₂(111)", "about": "Part of a network of reactions for the thermal atomic layer deposition of CoSi2 on itself. The slab was cut from the crystal at rev-vdW-DF2's lattice (a = 5.349 Å), and is 10.7 Å thick, with its lowest 50% of atoms held and Si outermost. In rev-vdW-DF2 it had the lowest surface energy of 18 endings of 9 low-index faces that aren't polar, each in its smallest cell, at chemical potentials midway between those of the film's equilibria with its two neighbouring solids. In rev-vdW-DF2's tests of this slab with Cl, CO and an adatom, a finer k-mesh than the energies' moved an energy of adsorption by up to 0.02 eV (1.6%), a wider cell (where the site was the same) by 0.01 eV (1.2%), and more held layers by 0.09 eV (7.5%), where the percentages are of those energies' mean size.", "method": "Plane-wave PAW DFT. rev-vdW-DF2 made the structures and vibrations, from starts that learned potentials proposed, and r²SCAN+rVV10, optB88-vdW and RPBE are single points on those structures. optB88-vdW is close kin to rev-vdW-DF2, so their agreement shows little, and RPBE has no dispersion, so it binds large fragments too weakly. A star marks what is adsorbed. Each fragment is alone in its cell on a clean face, where a film that grows is crowded and rough. Energies are electronic, with no zero-point energy unless they say so. The slab is Co36Si72, with its lowest 54 atoms held, in a cell of 1.12 nm² by 27.5 Å, with a dipole correction. Its k-mesh is 2×2 shifted for structures and 3×3 shifted for energies, which are extrapolated from a Gaussian smearing of 0.2 eV. Each energy had a search for lower electronic states. rev-vdW-DF2's also tested for a magnet, and the other methods have spin only where it found one. Free molecules and solids were relaxed in rev-vdW-DF2 too, in cells and meshes of their own, and each method has one cutoff for them and the slab. Atoms count as bonded within 1.22 times the sum of their covalent radii plus 0.1 Å, and hollows of different stacking aren't told apart. Wavenumbers are with the slab held still, so by the reduced mass the stretch of a bond to one of its atoms is too low, by up to about half where that atom is much the lighter.", "search": "The learned potential PET-MAD relaxed 112 starts, which were made by docking it at random sites. It then tried 96 changes to the lowest. Another learned potential relaxed 144 more starts. DFT relaxed 4 of the proposed structures.", "known_errors": ["Against 9 binding energies of H, O and small molecules on Ru, Rh and Ir, derived from measurements, the mean absolute error was 0.33 eV (29% of the mean size) in rev-vdW-DF2, 0.49 (43%) in r²SCAN+rVV10, 0.33 (29%) in optB88-vdW and 0.29 (25%) in RPBE. In rev-vdW-DF2, all of them were too strong. RPBE's error is mostly that of NH₃ and two alkanes, which it binds too weakly or not at all. In rev-vdW-DF2, 7 differences between them of over 0.2 eV (0.61 on average) were 25% off, and 100% had the right sign. So rev-vdW-DF2 missed our pass mark (0.2 eV and 25%, with differences under 50% off and 85% right in sign). Trends between faces are barely tested. No measured case had a halogen, a precursor or a large ligand, or was on Mo or a compound.", "A random 75 early fragments were searched again, about three times as hard and from another seed. In rev-vdW-DF2 that found a state over 0.1 eV lower (3% of a mean formation energy) in 6 of them, by at most 0.8 eV. The larger ones among them had had about 50 to 65 starts on PET-MAD, where later ones have 112."], "first_starts_that_became_something_else_on_PET-MAD": {"cyclo[C(CH3)2C(CH3)N]*": 1}, "formation_energy_eV": {"reaction": "5 CH4(g) + NH3(g) → CH3C(CH3)NCCH3* + 7 H2(g)", "rev-vdW-DF2": 4.17, "r²SCAN+rVV10": 4.67, "optB88-vdW": 4.12, "RPBE": 6.09, "range": "1.97 eV, 41% of their mean size (0.55 eV without RPBE)", "signs": "agree"}, "in_rev-vdW-DF2": {"bonded": "C to 1 Co and 1 Si; N to 1 Si", "bonds_to_the_slab_Å": {"C5–Si(s)": [1.93], "C5–Co(s)": [2.04], "N6–Si(s)": [1.92]}, "own_bonds_Å": {"C1–C5": 1.52, "C5–N6": 1.46, "N6–C7": 1.3, "C7–C8": 1.49, "C7–C12": 1.49}, "bader_charge_e": -0.97, "bader_charges_e": {"C1": 0.02, "C5": -0.46, "N6": -1.37, "C7": 0.6, "C8": 0.01, "C12": 0.01}, "work_function_eV": {"clean": 5.15, "with_it": 3.85}, "d_band_centre_of_the_bonded_atoms_when_clean_eV": -1.26, "largest_move_of_a_slab_atom_Å": 0.17, "poses_and_their_eV_above_it_on_the_structures_mesh": [["C to 1 Co and 1 Si; N to 1 Si", 0.0], ["C to 1 Si (×2); N to 1 Co", 0.09]], "structure_Å": "C1 0.00 0.00 2.35; H2 0.18 -1.02 1.99; H3 0.97 0.44 2.64; H4 -0.61 -0.09 3.26; C5 -0.67 0.83 1.27; N6 -0.77 2.24 1.64; C7 -1.35 2.73 2.70; C8 -2.21 1.91 3.59; H9 -3.05 2.52 3.95; H10 -2.60 1.03 3.06; H11 -1.66 1.56 4.48; C12 -1.21 4.19 3.00; H13 -1.09 4.34 4.08; H14 -2.14 4.71 2.70; H15 -0.38 4.65 2.46; Co(s) 0.03 0.94 -0.64; Si(s) -1.97 -0.05 0.15; Si(s) -0.11 3.15 0.09"}, "run_times": ["a search for a fragment's poses with the learned potential PET-MAD (123 atoms): 869 s on 16 vCPUs (AMD EPYC).", "relaxations with a learned potential, and not DFT (123 atoms): 26 s on one shared H100.", "rev-vdW-DF2 relaxation of a slab, 5 runs (108 to 123 atoms): 32 to 414 s each on 16 vCPUs (AMD EPYC, Intel Xeon).", "rev-vdW-DF2 single point on a slab, with a search for lower electronic states, 4 runs (108 to 123 atoms): 19 to 1,250 s each on 16 vCPUs (AMD EPYC, Intel Xeon).", "r²SCAN+rVV10 single point on a slab, with a search for lower electronic states, 2 runs (108 to 123 atoms): 115 to 256 s each on 16 vCPUs (AMD EPYC, Intel Xeon).", "optB88-vdW single point on a slab, with a search for lower electronic states, 2 runs (108 to 123 atoms): 45 to 57 s each on 16 vCPUs (AMD EPYC).", "RPBE single point on a slab, with a search for lower electronic states, 2 runs (108 to 123 atoms): 34 to 42 s each on 16 vCPUs (AMD EPYC).", "rev-vdW-DF2 force constants of an adsorbate by finite differences in the DFT code, 3 runs (123 atoms): 495 to 1,147 s each on 16 vCPUs (AMD EPYC, Intel Xeon)."]}